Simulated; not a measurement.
{"formula": "Y3Co4Al4", "space_group": "I-43m", "property": "magnetic moments under pressure", "method": {"name": "r²SCAN, from cells of slightly less and more volume with the shape and atoms relaxed, at 0 K", "program": "dft", "known_error": "In our tests of r²SCAN on three strongly magnetic metals, the net moment's fall with pressure was within 12% of the measured one in two of them, but three times too small in YFe₂, and in 29 crystals whose d ln m/d ln V was 1 or more, another meta-GGA found no magnetic order in half, and typically differed by a factor of two in the rest."}, "notes": ["The remaining notes are on the crystal's structure and ground state.", "r²SCAN puts the magnetic metals Cr, Fe and Co too low in energy beside many of their compounds, so one that has been made can seem unstable, most of all where that element is among its competing phases."], "caution": "The crystal's structure or ground state is in some doubt; see the notes after the results.", "structure": {"cell": {"a": 7.281}, "sites": [["Y", "6b", 0, 0.5, 0.5], ["Co", "8c", 0.1203, 0.1203, 0.1203], ["Al", "8c", 0.3028, 0.3028, 0.3028]], "relaxed_in": "r²SCAN", "starting_structure": "a calculated one from the Alexandria database"}, "values": {"log_moment_slope_with_log_volume": 10.7, "hydrostatic_bulk_modulus_GPa": 80.1}, "ground_state": {"method": "r²SCAN", "program": "dft", "energy_above_hull_meV_per_atom": 67, "magnetic_order": "antiferromagnetic"}, "notes_on_the_results": {"notes": ["With 2% less and more volume (steps of 0.02 in ln V), and the shape and atoms relaxed, in the same magnetic order, the pressure changes by +1.69 and −1.51 GPa, which is a bulk modulus of 80.1 GPa.", "The integral of the spin density's size, which is 0.35 μB per atom, changes by −23.31% when squeezed and by +19.44% when stretched, so d ln m/d ln V is 10.69.", "The remaining notes are on the crystal's structure and ground state.", "DFT often gives a metal weak moments that the real one lacks, so this one's may not be real.", "In its magnetic order, a distortion strains the crystal by up to 0.7% and shifts atoms by up to 0.03 Å, which is averaged out in the structure that is given."]}, "run_times": {"this_property": ["r²SCAN relaxation in a fixed cell, 8 runs (22 atoms, 256 k-points, spin-polarised): from 60 s (1 step) to 5.8 min (4 steps) on 16 vCPUs, summing to 20 min."]}}